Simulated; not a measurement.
{"conductor": "HfN (rock salt)", "space_group": "Fm-3m (225)", "shape": "a free-standing wire along [100]", "atoms_in_the_bare_cut's_repeat": "Hf9N9", "nominal_diameter_nm_at_r²SCAN's_lattice": 0.76, "series": ["The wires of HfN (rock salt) along [100]", "Conductors' bare wires of about 0.8 nm in diameter"], "about": "The ballistic conductance counts the channels that are open along the current, with the atoms at rest. It's the most that this perfect periodic structure could pass, with ideal contacts, and isn't a resistivity: a real line conducts far less once it's longer than a mean free path, and roughness can scatter its surface's states most.", "method": "Plane-wave PAW DFT in VASP, in r²SCAN, PBEsol, RPBE and PBEsol+SOC, at 450 eV, with the datasets N and Hf_pv, about 11 Å of vacuum and no dipole correction. The structure is r²SCAN's, and in PBEsol and RPBE it's scaled evenly to that method's own bulk volume, without being relaxed again. PBEsol+SOC adds spin–orbit coupling to PBEsol's converged potential, without further self-consistency. The self-consistent run, which gives the work function, has a Gaussian smearing of 0.06 eV, and k-points that span 60 Å or more. In its fixed potential we took the bands and their slopes at 40 k-points in r²SCAN, on a mesh that is 3 times as fine near the Fermi level. Our own script then continued each level linearly across its cell of that mesh, found the chemical potential at 300 K, and averaged the number of open channels over the electrons' energies. The bulk's values are calculated likewise, along the same direction. The nominal diameter and cross-section are those of a cylinder that holds the conductor's atoms at the bulk's mean volume for an atom. The excess energy is at 0 K, over as much of the bulk crystal as its atoms make. 1 fΩ m² is 10⁻¹⁵ Ω m², and one quantum is 77.5 µS.", "structure_found_by": "Of the round cuts of about this diameter through the crystal, we took the one that breaks the fewest bonds for its girth and keeps near the formula, by a count of bonds and not by DFT. It keeps r²SCAN's bulk lattice along its axis, in the shortest repeat. PBEsol relaxed all its atoms, both as cut and from a shaken start with no symmetry. The shaken one ended 0.017 eV lower, and r²SCAN then relaxed that. Longer repeats and other packings weren't searched, so it needn't be the lowest form, and a real wire might reconstruct or break up. r²SCAN's relaxation has 0.1 eV of smearing, and k-points that span 80 Å or more. With those it also tried a start with parallel moments and one with mixed signs. No moment of 0.1 μB stayed that lowers the cell by 3 meV, so the final runs start with no spin. r²SCAN was also searched again with its final run's settings, from parallel and mixed moments, and the lowest settled state is taken if it's over 3 meV lower, in that method alone and with no further relaxation.", "tests": "Our sums gave free electrons' exact conductance within 1% in one, two and three dimensions, but they can miscount at a node or a small gap, usually upwards, unless the mesh there is very fine. Several metals' bulk conductances are within about 1% of those that a second code, our DFT code, gave by another method, and CoSi's and CuAl2's within 3%. A finer mesh moved most tested bulks' by at most about 1%. In six wires, of Cu, Ru, Mo, NiAl, CoSi and NbAs, a cutoff of 600 eV, 5 Å more vacuum or denser k-points in the self-consistent run moved r²SCAN's conductance by at most 1.3%, its excess energy by 0.2% and its work function by 0.09 eV (2%). Two other settings matter more. ", "lab_check": "The conductance hasn't been checked against measurements. The work functions missed our check, on 24 clean faces of ten elements, in films of 1.5 nm or more, against Derry, Kern and Worth's recommended values (as arXiv:1902.07811 quotes them). On average r²SCAN's were 0.28 eV (5.9%) off, PBEsol's 0.20 eV (4.2%) and RPBE's 0.41 eV (8.7%), mostly too low, where our mark was 5%. Their changes between faces were 38 to 43% off, against a mark of 35%, though about 89% had the right sign.", "results": {"r²SCAN": {"ballistic_conductance_along": {"[100]": {"in_quanta_of_2e2_over_h": 6.42, "per_area_of_the_cross_section_per_fOhm_m2": 1.09, "the_bulk's_per_fOhm_m2": 1.07, "over_the_bulk's": 1.02, "quanta_with_the_chemical_potential_shifted_by_eV": {"-0.2": 5.04, "-0.1": 5.67, "+0.1": 7.59, "+0.2": 9.55}, "conductivity_over_the_bulk's_if_all_states_had_one_lifetime": 0.82}}, "density_of_states_at_the_chemical_potential_per_eV_and_atom_of_the_conductor": 0.53, "the_bulk's_density_of_states": 0.293, "work_function_eV": 2.56, "excess_energy_eV_per_atom": 0.806, "excess_energy_per_nominal_surface_J_m2": 2.15}, "PBEsol": {"lengths_scaled_by": 0.9955, "ballistic_conductance_along": {"[100]": {"in_quanta_of_2e2_over_h": 6.44, "per_area_of_the_cross_section_per_fOhm_m2": 1.1, "the_bulk's_per_fOhm_m2": 1.08, "over_the_bulk's": 1.02, "quanta_with_the_chemical_potential_shifted_by_eV": {"-0.2": 5.1, "-0.1": 5.85, "+0.1": 8.31, "+0.2": 9.6}, "conductivity_over_the_bulk's_if_all_states_had_one_lifetime": 0.819}}, "density_of_states_at_the_chemical_potential_per_eV_and_atom_of_the_conductor": 0.54, "the_bulk's_density_of_states": 0.297, "work_function_eV": 2.67, "excess_energy_eV_per_atom": 0.821, "excess_energy_per_nominal_surface_J_m2": 2.21}, "RPBE": {"lengths_scaled_by": 1.0108, "ballistic_conductance_along": {"[100]": {"in_quanta_of_2e2_over_h": 6.22, "per_area_of_the_cross_section_per_fOhm_m2": 1.03, "the_bulk's_per_fOhm_m2": 1.04, "over_the_bulk's": 0.991, "quanta_with_the_chemical_potential_shifted_by_eV": {"-0.2": 5.05, "-0.1": 5.7, "+0.1": 8.08, "+0.2": 9.4}, "conductivity_over_the_bulk's_if_all_states_had_one_lifetime": 0.815}}, "density_of_states_at_the_chemical_potential_per_eV_and_atom_of_the_conductor": 0.454, "the_bulk's_density_of_states": 0.315, "work_function_eV": 2.47, "excess_energy_eV_per_atom": 0.64, "excess_energy_per_nominal_surface_J_m2": 1.67}, "PBEsol+SOC": {"lengths_scaled_by": 0.9955, "ballistic_conductance_along": {"[100]": {"in_quanta_of_2e2_over_h": 6.58, "per_area_of_the_cross_section_per_fOhm_m2": 1.13, "the_bulk's_per_fOhm_m2": 1.05, "over_the_bulk's": 1.07, "quanta_with_the_chemical_potential_shifted_by_eV": {"-0.2": 5.09, "-0.1": 5.87, "+0.1": 7.44, "+0.2": 8.98}, "conductivity_over_the_bulk's_if_all_states_had_one_lifetime": 0.819}}, "density_of_states_at_the_chemical_potential_per_eV_and_atom_of_the_conductor": 0.549, "the_bulk's_density_of_states": 0.295}}, "agreement_on_the_conductance_per_area": {"[100]": {"range_across_methods_as_percent_of_their_mean": 9, "it_is": "within 3% of the bulk's in at least one method"}}, "inside_the_wire": {"about": "In r²SCAN. The shares of the conductance along [100] weigh each state by its projections on the atoms' spheres, which favour d orbitals.", "a_bond_joins_atoms_of_the_ideal_cut_within_A": 2.7, "percent_of_the_bulk's_bonds_lost": 22, "mean_change_in_a_bond's_length_percent": -1.5, "widest_distance_across_between_nuclei_A": 6.3, "percent_of_atoms_that_lost_a_bond": 89, "percent_of_the_conductance_on_those": 89}, "structure_in_r²SCAN": {"repeat_A": [[4.5065, 0.0, 0.0]], "currents'_directions": {"[100]": [1.0, 0.0, 0.0]}, "atoms_A": [["Hf", -0.005, 4.354, 7.528], ["N", 2.249, 4.353, 7.528], ["Hf", 2.248, 5.926, 6.0], ["Hf", 2.249, 2.781, 9.056], ["N", -0.005, 6.047, 5.902], ["N", -0.005, 2.66, 9.154], ["Hf", 2.249, 5.902, 9.079], ["Hf", 2.248, 2.805, 5.977], ["N", -0.005, 6.023, 9.179], ["N", -0.005, 2.684, 5.877], ["Hf", -0.005, 7.329, 7.55], ["Hf", -0.005, 1.378, 7.506], ["N", 2.248, 7.492, 7.551], ["N", 2.248, 1.215, 7.505], ["Hf", -0.005, 4.376, 4.618], ["Hf", -0.004, 4.331, 10.438], ["N", 2.248, 4.377, 4.447], ["N", 2.249, 4.33, 10.609]]}, "run_times": ["r²SCAN relaxation of a bulk crystal, in VASP, 2 runs (2 atoms): 39 to 47 s each on 16 vCPUs (AMD EPYC, Intel Xeon).", "r²SCAN bands of a bulk crystal, in VASP (2 atoms): 215 s on 16 vCPUs (AMD EPYC).", "PBEsol relaxation of a bulk crystal, in VASP, 2 runs (2 atoms): 14 to 15 s each on 16 vCPUs (AMD EPYC, Intel Xeon).", "PBEsol bands of a bulk crystal, in VASP (2 atoms): 119 s on 16 vCPUs (AMD EPYC).", "RPBE relaxation of a bulk crystal, in VASP, 2 runs (2 atoms): 7 to 13 s each on 16 vCPUs (AMD EPYC).", "RPBE bands of a bulk crystal, in VASP (2 atoms): 96 s on 16 vCPUs (Intel Xeon).", "PBEsol bands with spin–orbit coupling of a bulk crystal, in VASP (2 atoms): 427 s on 16 vCPUs (Intel Xeon).", "PBEsol relaxation of a wire, in VASP, 2 runs (18 atoms): 193 to 626 s each on 32 vCPUs (AMD EPYC, Intel Xeon).", "r²SCAN relaxation of a wire, in VASP (18 atoms): 663 s on 32 vCPUs (AMD EPYC).", "r²SCAN single point of a wire, in VASP, 4 runs (18 atoms): 373 to 418 s each on 32 vCPUs (AMD EPYC, Intel Xeon).", "r²SCAN bands of a wire, in VASP (18 atoms): 773 s on 32 vCPUs (Intel Xeon).", "r²SCAN single point of a bulk crystal, in VASP (2 atoms): 57 s on 16 vCPUs (AMD EPYC).", "PBEsol bands of a wire, in VASP (18 atoms): 451 s on 32 vCPUs (Intel Xeon).", "PBEsol single point of a bulk crystal, in VASP (2 atoms): 23 s on 16 vCPUs (Intel Xeon).", "RPBE bands of a wire, in VASP (18 atoms): 424 s on 32 vCPUs (AMD EPYC).", "RPBE single point of a bulk crystal, in VASP (2 atoms): 27 s on 16 vCPUs (AMD EPYC).", "PBEsol bands with spin–orbit coupling of a wire, in VASP (18 atoms): 1,715 s on 32 vCPUs (AMD EPYC)."]}